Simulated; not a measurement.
{"subject": "a clean grain boundary", "material": "Nb (bcc)", "boundary": "Σ11 (554)/(-1-18)[1-10] asymmetric tilt boundary", "method": "Plane-wave PAW DFT in our DFT code, at 0 K, without vibrations or spin–orbit coupling. The cell is a periodic bicrystal of 64 atoms, with two equivalent boundaries about 13 Å apart. r²SCAN relaxed its atoms (to 0.01 eV/Å, from a shaken start in place of the program's test for saddles) and its third vector, with the other two held at r²SCAN's bulk lattice. The boundary's energy is the bicrystal's excess over the perfect crystal, on the same k-points in the plane. The work of separation is the energy to part one boundary into two faces in the same repeat, so it has no plastic work and no larger reconstruction. The faces are as the cut leaves them, and may keep part of the boundary. r²SCAN relaxed the faces on a coarser mesh, and their energy is on the bicrystal's. The values in PBEsol and RPBE are single points on r²SCAN's structures, scaled evenly to each method's own bulk volume. The bicrystal's mesh has 80 k-points, a Gaussian smearing of 0.15 eV is extrapolated to none, and the smooth cutoff's middle is 450 eV in r²SCAN, 450 eV in PBEsol and 450 eV in RPBE. The search for lower electronic states was on for these energies.", "search": "Potentials only proposed the structures. 5,476 trials, many with annealing, varied the grains' slide and the boundary's number of atoms, in repeats of up to 2 coincidence cells. Most ran on the learned potential NEP89, and the learned potential PET-MAD ranked the best. The first two searches, which were independent, did not end on the same energy. r²SCAN relaxed 5 candidates, and this is the lowest that ended soundly, or the simplest within 0.003 J/m² plus 0.7% of it. The cut is the weakest that the potential found among 53 flat and wavy ones, with the two weakest compared in r²SCAN.", "lab_check": "This sort missed its lab check, of clean boundaries in metals. The median of three of our higher-energy boundaries stood for a polycrystal. The energies were measured hot, and ours are at 0 K. Works of separation are unchecked.", "our_tests": "These are of samples from all our crystals. Of 62 boundaries searched again, about three times as long and from other seeds, 4 fell by 3 to 5% in energy and no other by over 1%. In 30, grains 1.7 times as thick changed the energy by 1.3% on average (at most 6.5%), and the excess volume by 0.03 Å (10% of its mean). Relaxing 13 again, with no symmetry and the program's own tolerances and test for saddles, left 12 within 0.5%, while one grain of the other transformed. On six, VASP's r²SCAN was within 3% of our DFT code's in the work of separation, and in the energy within 4%, or 0.003 J/m² for a twin of 0.02.", "geometry": {"disorientation_deg": 50.5, "lower_grain's_directions": {"x": "[1-10]", "y": "[22-5]"}, "r²SCAN_lattice_constants_A": [3.303, 3.303, 3.303], "in_series": ["the misorientation of the (113) twin, on other planes through [1-10], at 35.3° (the plane's inclination to (113))"]}, "boundary_energy_J_m2": {"r²SCAN": 1.238, "PBEsol": 1.324, "RPBE": 1.196}, "work_of_separation_J_m2": {"r²SCAN": 3.82, "PBEsol": 4.01, "RPBE": 3.24}, "agreement": "The methods agree on the sign of the boundary's energy, and span 10% of r²SCAN's value. The methods agree on the sign of the work of separation, and span 20% of r²SCAN's value.", "r²SCAN_plain_faces": {"about": "r²SCAN relaxed the perfect crystal's slab, 14 Å thick or more and in its smallest repeat, at the flat cut on this plane that the potential found weakest. Where the grains' planes differ, it's the mean of their two slabs. The work to those faces is the work of that cleaving less the boundary's energy.", "work_of_cleaving_the_perfect_crystal_J_m2": 5.07, "work_of_separation_to_those_faces_J_m2": 3.83}, "r²SCAN_form": {"about": "A bond joins atoms within 3.99 Å. An atom is disturbed if its nearest shells, of twelve or more atoms, lie, as a root mean square, over a tenth of the shortest bond from their places in either grain. A hole's radius is the distance from its middle to the nearest nucleus. Counts are for one boundary.", "excess_volume_A3_per_A2": 0.11, "repeat_in_coincidence_cells": 1, "repeat's_area_A2": 44.3, "the_boundary's_plane_is": "no mirror or glide plane", "disturbed_atoms_per_nm2": 31.6, "net_bonds_missing_per_nm2": 0.0, "bonds_cut_in_separation_per_nm2": 63.2, "shortest_distances_A": {"bicrystal": {"Nb–Nb": 2.49}, "bulk": {"Nb–Nb": 2.86}}, "roomiest_hole's_radius_A": {"bicrystal": 2.12, "bulk": 1.85}}, "r²SCAN_sites": {"about": "The 12 most disturbed of the boundary's unlike sites, and then the bulk's.", "columns": ["element", "height_over_the_boundary_A", "in_each_repeat", "bonds", "shortest_bond_A", "mean_bond_A", "voronoi_volume_A3", "bader_charge_e"], "rows": [["Nb", 0.06, 1, 12, 2.51, 2.93, 16.6, -0.29], ["Nb", 0.6, 1, 13, 2.49, 3.11, 18.0, -0.26], ["Nb", 0.62, 1, 16, 2.69, 3.26, 20.8, 0.19], ["Nb", -1.33, 1, 14, 2.73, 3.12, 19.0, 0.08], ["Nb", 0.0, 1, 14, 2.77, 3.07, 18.5, 0.08], ["Nb", 1.53, 1, 14, 2.69, 3.07, 17.8, -0.03], ["Nb", -2.33, 1, 13, 2.51, 2.98, 16.8, -0.14], ["Nb", 2.7, 1, 13, 2.49, 3.01, 17.4, -0.13], ["Nb", -0.84, 1, 14, 2.56, 3.08, 17.4, -0.12], ["Nb", -1.43, 1, 14, 2.82, 3.08, 19.0, 0.12], ["Nb", -2.22, 1, 14, 2.74, 3.12, 18.6, -0.09], ["Nb", 1.94, 1, 16, 2.87, 3.21, 19.7, 0.2], ["Nb", "bulk", null, 14, 2.86, 3.05, 18.0, 0.0]]}, "r²SCAN_other_forms": [{"repeat_in_coincidence_cells": 1, "boundary_energy_J_m2": 1.233, "excess_volume_A3_per_A2": 0.1}, {"repeat_in_coincidence_cells": 2, "boundary_energy_J_m2": 1.238, "excess_volume_A3_per_A2": 0.16}], "r²SCAN_structure": {"about": "The relaxed bicrystal, in Cartesian Å. One boundary lies at z = 13.12, and the other at about -1.", "cell": [[4.672, 0.0, 0.0], [-2.336, 9.488, 0.0], [0.0, -0.57, 26.242]], "atoms": ["Nb 2.34 3.41 0.29", "Nb 0.00 7.38 0.39", "Nb 2.34 6.00 1.18", "Nb 0.00 1.78 1.28", "Nb 2.34 0.40 1.90", "Nb 0.00 4.55 1.92", "Nb 2.34 8.43 2.61", "Nb 2.34 3.10 3.00", "Nb 0.00 7.01 3.37", "Nb 0.00 1.61 3.91", "Nb 2.34 5.61 4.13", "Nb 2.34 0.13 4.67", "Nb 0.00 4.23 5.00", "Nb 2.34 8.13 5.43", "Nb 2.34 2.80 5.83", "Nb 0.00 6.69 6.25", "Nb 0.00 1.36 6.65", "Nb 2.34 5.26 7.08", "Nb 2.34 -0.13 7.40", "Nb 0.00 3.88 7.95", "Nb 2.34 7.88 8.17", "Nb 2.34 2.48 8.71", "Nb 0.00 6.38 9.08", "Nb 0.00 1.05 9.47", "Nb 2.34 4.94 10.16", "Nb 0.00 9.09 10.17", "Nb 2.34 7.71 10.79", "Nb 0.00 3.49 10.90", "Nb 2.34 2.11 11.69", "Nb 0.00 6.08 11.79", "Nb 0.00 0.53 12.28", "Nb 0.00 8.79 13.12", "Nb 2.34 6.93 13.18", "Nb 0.00 2.64 13.72", "Nb 2.34 4.29 13.74", "Nb 0.00 6.39 14.65", "Nb 2.34 8.92 15.03", "Nb 2.34 1.64 15.06", "Nb 0.00 3.98 15.82", "Nb 2.34 6.15 16.17", "Nb 0.00 8.56 16.53", "Nb 0.00 1.35 16.85", "Nb 2.34 3.59 17.33", "Nb 0.00 5.95 17.79", "Nb 2.34 8.24 18.16", "Nb 2.34 1.01 18.48", "Nb 0.00 3.31 18.94", "Nb 2.34 5.61 19.38", "Nb 0.00 7.91 19.84", "Nb 0.00 0.68 20.16", "Nb 2.34 2.97 20.53", "Nb 0.00 5.33 20.99", "Nb 2.34 7.56 21.47", "Nb 2.34 0.36 21.79", "Nb 0.00 2.77 22.15", "Nb 2.34 4.94 22.50", "Nb 0.00 7.28 23.26", "Nb 0.00 0.00 23.29", "Nb 2.34 2.52 23.67", "Nb 0.00 4.63 24.58", "Nb 2.34 6.28 24.60", "Nb 0.00 1.99 25.14", "Nb 2.34 0.13 25.20", "Nb 2.34 8.39 26.04"]}, "run_times": ["search for the boundary's low forms, on the learned potential NEP89 (in LAMMPS) and the learned potential PET-MAD, 4 runs: 438 to 913 s each on 16 vCPUs (AMD EPYC, Intel Xeon).", "r²SCAN relaxation of the bulk, in our DFT code (1 atoms): 16 s on 16 vCPUs (AMD EPYC).", "r²SCAN relaxation of one form of the boundary, with single points of it and of the perfect crystal, in our DFT code (132 atoms): 954 s on 32 vCPUs (AMD EPYC 9755).", "r²SCAN relaxation of one form of the boundary, with single points of it and of the perfect crystal, in our DFT code, 4 runs (64 to 128 atoms): 359 to 1,603 s each on 16 vCPUs (AMD EPYC 9755, Intel Xeon 6975P-C).", "r²SCAN single points of the bicrystal and the perfect crystal, in our DFT code, 2 runs (64 to 65 atoms): 1,149 to 2,820 s each on 16 vCPUs (AMD EPYC, Intel Xeon).", "search for the weakest cut, on the learned potential PET-MAD (64 atoms): 45 s on 16 vCPUs (AMD EPYC).", "r²SCAN relaxation and single point of the cleaved cell, in our DFT code, 4 runs (35 to 64 atoms): 552 to 3,184 s each on 16 vCPUs (AMD EPYC, Intel Xeon).", "PBEsol relaxation of the bulk, in our DFT code (1 atoms): 12 s on 16 vCPUs (AMD EPYC).", "PBEsol single points of the bicrystal and the perfect crystal, in our DFT code (64 atoms): 473 s on 16 vCPUs (AMD EPYC 9755).", "PBEsol single point of the cleaved cell, in our DFT code (64 atoms): 289 s on 16 vCPUs (AMD EPYC 9R45).", "RPBE relaxation of the bulk, in our DFT code (1 atoms): 12 s on 16 vCPUs (AMD EPYC).", "RPBE single points of the bicrystal and the perfect crystal, in our DFT code (64 atoms): 858 s on 16 vCPUs (Intel Xeon).", "RPBE single point of the cleaved cell, in our DFT code (64 atoms): 1,390 s on 16 vCPUs (Intel Xeon).", "r²SCAN single points of the bicrystal and the perfect crystal, in our DFT code (132 atoms): 3,203 s on 32 vCPUs (Intel Xeon).", "search for the perfect crystal's weakest flat cut, on the learned potential PET-MAD (35 atoms): 28 s on 8 vCPUs (AMD EPYC)."]}